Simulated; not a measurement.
{"formula": "Al4SnSe7", "space_group": "Pc", "property": "point defect", "of": {"defect": "F on Se's site", "site": ["Se", "2a", 0.3669, 0.4165, 0.693]}, "method": {"name": "HSE06 supercell at one k-point, with the atoms held where r²SCAN+rVV10 left them after a search in PBEsol, and corrected for its size", "program": "VASP 6.6.1, with our DFT code for the band gap and the permittivities, and pydefect 0.10.1 for the correction"}, "notes": ["Only the nearest neighbours are listed, so longer bonds may be left out.", "The remaining notes are on the crystal's structure and ground state.", "The gap in r²SCAN+rVV10 is typically 20 to 30% too narrow, by our tests."], "caution": "Some of these results are doubtful; see the notes after them.", "structure": {"cell": {"a": 7.597, "b": 6.685, "c": 13.022, "beta": 106.45}, "sites": [["Al", "2a", 0, 0.0598, 0], ["Al", "2a", 0.2489, 0.4235, 0.5067], ["Al", "2a", 0.3708, 0.2467, 0.2404], ["Al", "2a", 0.5041, 0.0722, 0.0025], ["Sn", "2a", 0.8457, 0.3657, 0.1917], ["Se", "2a", 0.0914, 0.0582, 0.1922], ["Se", "2a", 0.2144, 0.2437, 0.9266], ["Se", "2a", 0.3669, 0.4165, 0.693], ["Se", "2a", 0.4807, 0.2654, 0.4364], ["Se", "2a", 0.6058, 0.053, 0.1946], ["Se", "2a", 0.7304, 0.2618, 0.9534], ["Se", "2a", 0.958, 0.2732, 0.4354]], "relaxed_in": "r²SCAN+rVV10", "starting_structure": "a guess, made by putting other elements into another crystal's structure, and relaxing or resizing it with learned potentials"}, "values": {"host_band_gap_eV": 3.21, "stable_charges": null, "transition_levels": [{"charges": "+1/-1", "above_valence_band_eV": null, "below_conduction_band_eV": null}]}, "ground_state": {"method": "r²SCAN+rVV10", "program": "our DFT code", "energy_above_hull_meV_per_atom": 0, "magnetic_order": "none"}, "notes_on_the_results": {"notes": ["Charges from +1 to −1 were calculated, in a supercell of 48 atoms whose images lie 10.1 Å apart. There, at one mean-value k-point, away from Γ, VASP relaxed 14 defect structures with PBEsol, and then, with r²SCAN+rVV10, the best at each charge that the defect held. A relaxation stops, often at its first step in the second functional, once it is predicted to gain under 4 meV more in the first or 8 meV in the second, and that gain is counted. One that runs out of steps may have up to 50 meV left. The size correction (after Kumagai and Oba) uses a static permittivity of 7.3 to 19.4 by axis. Of three sites it is on the one that is lowest at a charge of +1, by 0.26 and 1.02 eV in PBEsol. Its other charges were started only there, and on another site its levels may differ. Of the seven sites that Se has, only three were calculated.", "VASP then ran HSE06 on four of the defect's structures and on the perfect cell, with the atoms held. Those are the states that were stable in r²SCAN or might become so, and the hybrid hasn't tested any other charge. The valence-band top is the perfect cell's highest level, moved by r²SCAN's step from its k-point to the true top, and the gap of 3.2 eV is HSE06's by our DFT code. These values leave out spin–orbit coupling, which narrows the ground state's gap by 0.07 eV.", "As the Fermi level rises through the gap, the defect's charge seems to go from +1 to −1. (+1/−1) isn't settled: at a charge of 0, the study in r²SCAN, with self-interaction taken out, traps its electron, and the hybrid binds it less than that study does, and by under 0.6 eV if at all, on a structure from that study. Whatever that state's energy, the charges +1 and −1 cross 2.36 eV above the valence-band top and 0.85 eV below the conduction-band bottom, so the donor level is at least that deep. The charge of −1 may not be stable at all, since the state at a charge of 0 may lie lower.", "Counting from the valence-band top, the study from r²SCAN+rVV10's energies, in the same gap, has (+1/−1) at 2.28 eV.", "At a charge of +1, it has 2 Al at 1.85 Å, where Se had 2 Al at 2.33 Å, and lies 0.8 Å off the site. At a charge of −1, it has 1 Al at 1.74 Å, where Se had 2 Al at 2.33 Å (of which 1 Al is now 3.24 Å away), and lies 1.9 Å off the site, and one Al atom has moved 0.8 Å towards the defect's site.", "At a charge of −1 at least one starting structure didn't settle, or rearranged the whole cell, and is left out.", "These further numbers aren't settled. A state at a charge of 0 isn't counted, since a carrier is bound less than in r²SCAN with its self-interaction taken out. If it is counted, then by HSE06's own states, at +1, 0 and −1, the metastable (+1/0) lies 0.56 eV below the conduction-band bottom.", "HSE06 often makes so wide a gap too narrow, by a few tenths of an eV or, in the widest, by over 2 eV, so levels may lie further from one edge or both than is given, and one just inside the true gap may be missed."], "on_the_method": {"known_error": "Twenty donors' levels were 0.13 eV from measured ones on average, but the eight deeper than 0.1 eV were 0.3 off and the worst 1.2."}}, "run_times": {"this_property": ["Our DFT code, r²SCAN single point (24 atoms, 18 k-points): 26 s on 4 vCPUs (AMD EPYC).", "Our DFT code, r²SCAN single point (24 atoms, 72 k-points): 26 s on 16 vCPUs (AMD EPYC).", "Our DFT code, r²SCAN single point with band energies, 5 runs (24 atoms): from 15 s (18 k-points, bands at 8 k-points) to 51 s (18 k-points, bands at 69 k-points) on 16 vCPUs (AMD EPYC), summing to 2.4 min.", "Our DFT code, HSE06 single point with band energies (24 atoms, 18 k-points, bands at 5 k-points): 4.8 min on 32 vCPUs (AMD EPYC).", "Our DFT code, r²SCAN DFPT Γ-point phonons, permittivity and Born charges with their ground state (24 atoms, 18 k-points, further k-points of its own for the field's response): 2.7 min on 16 vCPUs (AMD EPYC).", "Our DFT code, r²SCAN DFPT Γ-point phonons with their ground state (24 atoms, 60 k-points): 3.5 min on 16 vCPUs (AMD EPYC).", "pydefect, finite-size charge corrections, 19 runs: 2 to 4 s each on 4 vCPUs, summing to 46 s.", "Its runs, timed or not, include those on the perfect crystal, and the semilocal search for the defect's structures."]}}